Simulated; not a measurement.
{"material": "Pnma PtSi(100) on P2₁3 CoSi(111)", "family": "joints between two conductors", "design": {"substrate": "CoSi", "film": "PtSi", "fit": 1}, "method": "One abrupt interface between two stoichiometric slabs in vacuum, at 0 K, with the film strained to the substrate. Indices are on the axes of each space group's standard setting. Each crystal was relaxed beforehand in r²SCAN+rVV10 in VASP. The learned potential PET-MAD ranked its faces and endings, and with D3 chose the arrangement, and but for magnetic metals and some other magnets set the film's thinning and inner displacements and each slab's far face, which DFT holds as they are. r²SCAN+rVV10 in our DFT code (PAW, 480 eV, dipole correction) relaxed up to 6 Å on each side of the interface, and the same atoms of each slab alone, for up to three pairs of endings. The values are those of the pair with the highest work of separation less the cost of its two cuts, which is the potential's less what the bare slabs gain in DFT.", "check_against_measurements": {"summary": "The works were compared with published values for 30 pairs. The 6 pairs of solid elements, whose values rest on estimated surface energies, were 0.27 J/m² off (root mean square), but the 24 of a metal on a carbide, nitride or boride, mostly measured as liquid drops and then raised by 28% (the median by which the solid metals' calculated surface energies exceed their liquids' measured surface tensions), were 1.3 J/m² too high on average, and their differences hardly beat predicting none (1.15 against 1.26 J/m²). The work functions of 41 faces, nearly all of elements, were 0.31 eV off, and 0.11 eV too low on average. Works between other compounds, and the distance, are unchecked. About a fifth of the library was added after this comparison: most of its magnets, ordered alloys and semimetals, every crystal of over 24 atoms, and those with Pr, Nd or a noble gas.", "properties": {"work of separation": {"bar": "missed, with an error in a change of 1.18 J/m², against a bar of 0.45 and 1.44 for predicting no change", "least_change_taken_as_resolved": "1.45 J/m²"}, "contact potential": {"bar": "missed, with an error in a change of 0.41 eV, against a bar of 0.30 and 0.82 for predicting no change", "least_change_taken_as_resolved": "0.45 eV"}}}, "warnings": ["Nothing tests how far the two crystals would react in time, or whether this interface could be grown. Other faces, endings or oxygen contents can give very different values."], "caution": "Some of these results are doubtful; see the notes after them.", "substrate": {"formula": "CoSi", "space_group": "P2_13", "lattice_lengths_A": [4.376, 4.376, 4.376], "face": "(111)", "cells_in_the_ending": 1, "outer_planes_before_relaxing": "Si, Co₃ at 0.8 Å, Si₃ at 1.6 Å, CoSi at 2.4 Å", "on_the_relaxed_bare_face": "each element's outermost atom lies at a depth of 0.0 Å for Si and 0.9 Å for Co", "bare_work_function_eV": 5.12}, "film": {"formula": "PtSi", "space_group": "Pnma", "lattice_lengths_A": [5.611, 3.606, 5.932], "face": "(100)", "cells_in_the_ending": 1, "outer_planes_before_relaxing": "Si, Pt₂ at 1.0 Å, Si at 2.0 Å, Si at 2.8 Å", "on_the_relaxed_bare_face": "each element's outermost atom lies at a depth of 0.0 Å for Si and 0.8 Å for Pt", "note": "The lattice lengths are the unstrained crystal's, and the bare levels the strained film's.", "bare_work_function_eV": 5.13}, "fit": "3 cells of PtSi(100) on 2 of CoSi(111), with [001] along [10-1], in 66.3 Å² and 140 atoms; the film is strained by +4.3% and −0.9% in the plane and −1.5% along its normal", "values": {"work_of_separation_J_per_m2": 3.9, "shortest_distance_across_A": 2.24, "contact_potential_eV": 0.01}, "standard_errors": {}, "definitions": {"work_of_separation_J_per_m2": "The energy to part the interface into two relaxed slabs, with the film still strained.", "shortest_distance_across_A": "The shortest distance between an atom of the substrate and one of the film.", "contact_potential_eV": "The film's work function less the substrate's, on the bare faces that join."}, "search": ["the learned potential PET-MAD, with D3's dispersion, relaxed 32 placings of 2 pairs of endings, and has a work of separation of 3.92 J/m² for this one", "CoSi ends, before relaxing and in one cell of its face, in Si, Co₃ at 0.8 Å, Si₃ at 1.6 Å, CoSi at 2.4 Å", "PtSi ends, before relaxing and in one cell of its face, in Si, Pt₂ at 1.0 Å, Si at 2.0 Å, Si at 2.8 Å"], "other_endings": ["in the same DFT with CoSi ending in Co₃, Si₃ at 0.8 Å, CoSi at 1.6 Å, Co₃ at 2.5 Å, which ranks 0.68 J/m² behind: contact potential +0.20 eV and work of separation 3.34 J/m², with a bare work function of 4.93 eV for CoSi and Si–Co nearest across (its joined cell's furthest atom, of Si, moved 0.60 Å)"], "bonding": "shortest distance across 2.24 Å (Si–Co, the film's atom first); contacts within 1.17 times their covalent radii and 0.7 Å of both atoms' shortest: Si–Co 15.1 per nm² at 2.24–2.70 Å, Pt–Si 9.0 per nm² at 2.34–2.58 Å, Si–Si 4.5 per nm² at 2.53–2.60 Å, Pt–Co 9.0 per nm² at 2.62–2.72 Å", "structure": {"cell_A": [[6.188, 0.0, 0.0], [0.0, 10.719, 0.0], [0.0, 0.0, 40.32]], "symbols": "Co Si Si Si Co Co Co Si Co Si Si Si Co Co Co Si Co Si Si Si Co Co Co Si Co Si Si Si Co Co Co Si Co Si Si Si Co Co Co Si Co Si Si Si Co Co Co Si Co Si Si Si Co Co Co Si Co Si Si Si Co Co Co Si Co Si Si Si Co Co Co Si Co Si Si Si Co Co Co Si Si Pt Pt Si Si Pt Pt Si Si Pt Pt Si Si Pt Pt Si Si Pt Pt Si Si Pt Pt Si Si Pt Pt Si Si Pt Pt Si Si Pt Pt Si Si Pt Pt Si Si Pt Pt Si Si Pt Pt Si Si Pt Pt Si Si Pt Pt Si Si Pt Pt Si", "substrate_atoms": 80, "positions_from_the_learned_potential_A": [[3.1, 1.79, 7.27], [5.57, 5.09, 7.78], [5.19, 2.28, 7.78], [1.62, 3.35, 7.78], [3.78, 3.97, 8.59], [0.86, 1.29, 8.59], [4.64, 0.1, 8.59], [3.09, 1.79, 9.4], [0.0, 3.57, 9.63], [5.6, 1.45, 10.3], [2.13, 4.13, 10.3], [4.64, 5.14, 10.3], [3.74, 0.38, 11.1], [3.99, 3.05, 11.1], [1.55, 1.93, 11.1], [6.19, 3.57, 11.89], [0.0, 10.72, 12.15], [2.51, 3.24, 12.84], [2.13, 0.56, 12.84], [4.64, 1.56, 12.84], [0.64, 2.16, 13.6], [0.9, 4.84, 13.6], [4.64, 3.72, 13.6], [0.0, 10.72, 14.41], [3.09, 1.79, 14.63], [5.61, 5.03, 15.34], [5.22, 2.33, 15.36], [1.54, 3.35, 15.34], [3.76, 3.95, 16.1], [0.89, 1.28, 16.1], [4.63, 0.14, 16.08], [3.11, 1.79, 16.89], [6.19, 3.54, 17.14], [5.64, 1.45, 17.95], [2.11, 4.05, 17.78], [4.76, 5.15, 17.83], [3.78, 0.39, 18.53], [3.96, 3.16, 18.6], [1.56, 1.91, 18.56], [0.08, 3.51, 19.47], [0.0, 7.15, 7.27], [2.48, 10.45, 7.78], [2.09, 7.64, 7.78], [4.72, 8.71, 7.78], [0.69, 9.33, 8.59], [3.96, 6.65, 8.59], [1.54, 5.46, 8.59], [0.0, 7.15, 9.4], [3.09, 8.93, 9.63], [2.51, 6.81, 10.3], [5.23, 9.49, 10.3], [1.55, 10.5, 10.3], [0.65, 5.73, 11.1], [0.9, 8.41, 11.1], [4.64, 7.29, 11.1], [3.09, 8.93, 11.89], [3.1, 5.36, 12.15], [5.61, 8.6, 12.84], [5.22, 5.92, 12.84], [1.55, 6.92, 12.84], [3.74, 7.52, 13.6], [4.0, 10.2, 13.6], [1.55, 9.08, 13.6], [3.1, 5.36, 14.41], [0.0, 7.15, 14.66], [2.5, 10.39, 15.36], [2.13, 7.7, 15.35], [4.65, 8.71, 15.36], [0.66, 9.31, 16.11], [3.99, 6.64, 16.12], [1.54, 5.5, 16.09], [6.18, 7.12, 16.95], [3.09, 8.94, 17.15], [2.44, 6.88, 17.85], [5.2, 9.5, 17.83], [1.55, 10.5, 17.91], [0.77, 5.65, 18.59], [0.83, 8.47, 18.58], [4.5, 7.24, 18.61], [5.43, 8.51, 20.2], [2.28, 10.58, 33.05], [0.94, 1.65, 32.21], [4.52, 10.58, 32.11], [3.23, 1.65, 31.24], [0.17, 10.59, 30.53], [1.57, 1.66, 29.41], [4.02, 10.59, 29.33], [5.42, 1.65, 28.45], [2.28, 10.59, 27.65], [0.89, 1.65, 26.66], [4.64, 10.59, 26.62], [3.25, 1.64, 25.63], [0.14, 10.6, 24.88], [1.53, 1.67, 23.92], [4.01, 10.61, 23.88], [5.29, 1.63, 22.75], [2.24, 0.01, 22.17], [0.9, 1.8, 21.18], [4.44, 10.52, 21.12], [3.18, 1.73, 20.23], [2.28, 3.44, 33.05], [0.94, 5.22, 32.21], [4.52, 3.44, 32.11], [3.23, 5.22, 31.24], [0.17, 3.45, 30.53], [1.57, 5.23, 29.41], [4.02, 3.44, 29.33], [5.42, 5.23, 28.45], [2.28, 3.44, 27.65], [0.89, 5.22, 26.66], [4.64, 3.44, 26.62], [3.25, 5.22, 25.63], [0.16, 3.45, 24.92], [1.54, 5.29, 23.91], [4.01, 3.41, 23.92], [5.43, 5.18, 22.97], [2.29, 3.46, 22.22], [0.99, 5.15, 21.17], [4.54, 3.52, 21.2], [3.07, 5.24, 19.8], [2.28, 7.01, 33.05], [0.94, 8.8, 32.21], [4.52, 7.01, 32.11], [3.23, 8.8, 31.24], [0.17, 7.02, 30.53], [1.57, 8.81, 29.41], [4.02, 7.02, 29.33], [5.42, 8.8, 28.45], [2.28, 7.02, 27.65], [0.89, 8.8, 26.66], [4.64, 7.02, 26.62], [3.25, 8.79, 25.63], [0.15, 7.04, 24.9], [1.47, 8.83, 23.9], [4.03, 7.08, 23.88], [5.4, 8.78, 22.75], [2.41, 6.91, 22.07], [1.35, 8.8, 21.18], [4.6, 6.49, 21.16], [3.03, 9.05, 19.48]], "relaxed_positions_A": [[3.1, 1.79, 7.27], [5.57, 5.09, 7.78], [5.19, 2.28, 7.78], [1.62, 3.35, 7.78], [3.78, 3.97, 8.59], [0.86, 1.29, 8.59], [4.64, 0.1, 8.59], [3.09, 1.79, 9.4], [0.0, 3.57, 9.63], [5.6, 1.45, 10.3], [2.13, 4.13, 10.3], [4.64, 5.14, 10.3], [3.74, 0.38, 11.1], [3.99, 3.05, 11.1], [1.55, 1.93, 11.1], [6.19, 3.57, 11.89], [0.0, 10.72, 12.15], [2.51, 3.24, 12.84], [2.13, 0.56, 12.84], [4.64, 1.56, 12.84], [0.64, 2.16, 13.6], [0.9, 4.84, 13.6], [4.64, 3.72, 13.6], [0.0, 10.72, 14.43], [3.09, 1.79, 14.65], [5.6, 5.03, 15.35], [5.22, 2.34, 15.36], [1.55, 3.35, 15.34], [3.75, 3.94, 16.13], [0.9, 1.27, 16.13], [4.63, 0.15, 16.11], [3.1, 1.79, 16.92], [6.19, 3.54, 17.16], [5.63, 1.45, 17.95], [2.1, 4.04, 17.81], [4.77, 5.14, 17.85], [3.78, 0.39, 18.59], [3.97, 3.16, 18.64], [1.56, 1.9, 18.63], [0.08, 3.51, 19.49], [0.0, 7.15, 7.27], [2.48, 10.45, 7.78], [2.09, 7.64, 7.78], [4.72, 8.71, 7.78], [0.69, 9.33, 8.59], [3.96, 6.65, 8.59], [1.54, 5.46, 8.59], [0.0, 7.15, 9.4], [3.09, 8.93, 9.63], [2.51, 6.81, 10.3], [5.23, 9.49, 10.3], [1.55, 10.5, 10.3], [0.65, 5.73, 11.1], [0.9, 8.41, 11.1], [4.64, 7.29, 11.1], [3.09, 8.93, 11.89], [3.1, 5.36, 12.15], [5.61, 8.6, 12.84], [5.22, 5.92, 12.84], [1.55, 6.92, 12.84], [3.74, 7.52, 13.6], [4.0, 10.2, 13.6], [1.55, 9.08, 13.6], [3.1, 5.36, 14.43], [-0.0, 7.15, 14.67], [2.51, 10.39, 15.36], [2.13, 7.7, 15.35], [4.65, 8.71, 15.36], [0.65, 9.3, 16.14], [4.0, 6.63, 16.16], [1.54, 5.51, 16.13], [6.18, 7.12, 16.98], [3.09, 8.95, 17.16], [2.43, 6.89, 17.88], [5.2, 9.5, 17.85], [1.54, 10.5, 17.93], [0.78, 5.63, 18.65], [0.83, 8.47, 18.63], [4.49, 7.23, 18.67], [5.38, 8.53, 20.22], [2.3, 10.58, 33.11], [0.96, 1.65, 32.28], [4.54, 10.58, 32.17], [3.25, 1.65, 31.31], [0.2, 10.59, 30.59], [1.6, 1.66, 29.47], [4.04, 10.59, 29.39], [5.45, 1.65, 28.51], [2.3, 10.59, 27.71], [0.92, 1.65, 26.73], [4.66, 10.58, 26.68], [3.27, 1.64, 25.69], [0.15, 10.6, 24.94], [1.55, 1.64, 23.99], [3.99, 10.57, 23.93], [5.28, 1.63, 22.78], [2.25, 0.0, 22.17], [0.92, 1.82, 21.24], [4.43, 10.55, 21.17], [3.19, 1.75, 20.27], [2.3, 3.44, 33.11], [0.96, 5.22, 32.28], [4.54, 3.43, 32.17], [3.25, 5.22, 31.31], [0.2, 3.44, 30.59], [1.6, 5.23, 29.47], [4.04, 3.44, 29.39], [5.45, 5.22, 28.51], [2.3, 3.44, 27.71], [0.92, 5.22, 26.73], [4.66, 3.44, 26.68], [3.27, 5.21, 25.69], [0.18, 3.43, 24.97], [1.58, 5.27, 23.98], [3.99, 3.4, 23.96], [5.43, 5.17, 23.03], [2.3, 3.48, 22.24], [0.98, 5.18, 21.22], [4.57, 3.55, 21.24], [3.09, 5.24, 19.84], [2.3, 7.01, 33.11], [0.96, 8.79, 32.28], [4.54, 7.01, 32.17], [3.25, 8.79, 31.31], [0.2, 7.01, 30.59], [1.6, 8.8, 29.47], [4.04, 7.01, 29.39], [5.45, 8.8, 28.51], [2.3, 7.01, 27.71], [0.92, 8.79, 26.73], [4.66, 7.01, 26.68], [3.27, 8.79, 25.69], [0.18, 7.04, 24.95], [1.53, 8.84, 23.97], [4.02, 7.07, 23.93], [5.41, 8.79, 22.82], [2.4, 6.91, 22.1], [1.29, 8.79, 21.23], [4.61, 6.52, 21.22], [3.01, 9.04, 19.5]], "largest_force_eV_per_A": 0.045}, "notes_on_the_results": {"warnings": ["The joined cell has rearranged, moving an atom of Si in CoSi by 2.4 Å, and another search could end elsewhere.", "The crystals have begun to react or mix, and the values include that. These atoms have lost at least half of their shortest bonds to their own crystal, and are bonded to the other: 1 Si of CoSi (from Co to Pt)."]}, "run_times": ["structure search with the learned potential PET-MAD and D3 (140 atoms): 211 s on 16 vCPUs (AMD EPYC).", "r²SCAN+rVV10 relaxation of a slab in our DFT code, 5 runs (60 to 140 atoms): 91 to 713 s each on 16 vCPUs (AMD EPYC, Intel Xeon).", "r²SCAN+rVV10 single point of a slab in our DFT code, 5 runs (60 to 140 atoms): 84 to 327 s each on 16 vCPUs (AMD EPYC, Intel Xeon)."]}